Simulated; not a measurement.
{"material": "amorphous Si₆₉Zr₂₄B₇ oxynitride with 50% N", "nominal_atomic_percent": {"B": 2.72, "N": 30.56, "O": 30.56, "Si": 26.83, "Zr": 9.33}, "how_its_cells_were_made": "The learned potential PET-MAD-S 1.6 cooled 6 melts of about 100 atoms (starting temperature 3800 to 4400 K) at 110 to 120 K/ps, with its pressure corrected to DFT's, to 45% of their starting temperature, and then to 300 K in a few ps. VASP, in r²SCAN+rVV10 without spin, then relaxed each glass's atoms and volume at 0 K. Springs kept the hot anions from pairing. So fast a quench leaves more disorder than a real glass has, and the composition may really crystallise or unmix.", "cell": "Number 6 of 6. One cell's values scatter about the glass's.", "atoms_in_the_cell": {"B": 2, "N": 30, "O": 30, "Si": 27, "Zr": 9}, "structure": {"method": "A learned potential's quench, last relaxed in r²SCAN+rVV10 by our DFT code.", "cubic_cell_side_angstrom": 10.718, "positions_angstrom": {"B": [[4.05, 10.01, 4.02], [3.2, 8.37, 7.33]], "N": [[0.04, 10.3, 10.41], [8.86, 1.43, 1.1], [6.88, 10.07, 8.17], [3.62, 5.29, 7.5], [5.47, 10.1, 3.68], [8.25, 3.69, 6.24], [3.04, 2.24, 7.93], [9.75, 2.58, 3.43], [7.48, 5.55, 3.99], [9.59, 4.25, 1.39], [0.74, 0.72, 7.45], [8.73, 1.12, 6.73], [2.94, 2.32, 2.62], [9.4, 5.24, 8.34], [1.94, 5.64, 9.51], [2.15, 9.19, 6.85], [2.38, 10.29, 1.3], [1.55, 8.08, 0.17], [0.12, 7.42, 8.19], [10.15, 5.59, 5.44], [4.9, 6.2, 9.96], [1.49, 2.04, 5.3], [8.84, 7.67, 4.13], [9.37, 9.88, 8.15], [0.71, 1.83, 1.17], [3.2, 0.27, 4.56], [3.19, 7.94, 8.7], [10.48, 9.3, 2.21], [6.0, 7.28, 3.06], [6.12, 2.02, 7.29]], "O": [[7.78, 6.34, 6.56], [8.04, 10.54, 3.18], [4.07, 7.79, 6.4], [1.12, 4.53, 3.98], [0.8, 7.39, 3.82], [7.74, 9.94, 0.04], [4.87, 0.68, 9.3], [4.01, 2.92, 5.19], [7.15, 3.21, 2.24], [4.8, 5.64, 5.07], [6.57, 4.67, 8.26], [3.19, 1.92, 0.04], [0.61, 3.51, 7.17], [10.47, 9.83, 4.64], [5.05, 4.65, 2.71], [5.0, 8.89, 1.14], [2.06, 6.16, 5.74], [7.45, 9.75, 5.55], [2.64, 10.48, 9.32], [8.44, 6.86, 1.63], [5.51, 3.64, 10.52], [6.93, 1.54, 4.82], [10.1, 6.4, 10.56], [9.93, 1.84, 9.31], [7.55, 5.29, 10.56], [1.34, 5.53, 1.39], [6.04, 1.07, 1.27], [7.28, 1.52, 9.7], [3.63, 8.75, 3.51], [8.22, 7.76, 9.29]], "Si": [[7.46, 2.19, 6.25], [3.73, 6.25, 6.11], [10.29, 8.47, 3.65], [3.36, 1.22, 9.28], [8.0, 4.91, 7.43], [8.86, 5.59, 0.72], [10.3, 1.17, 0.04], [7.69, 7.0, 3.04], [6.08, 5.04, 9.87], [0.88, 9.48, 0.96], [8.08, 10.23, 6.94], [9.49, 6.8, 8.94], [9.88, 0.86, 8.0], [2.35, 1.27, 1.35], [3.55, 6.22, 9.02], [6.28, 0.92, 8.56], [6.89, 10.7, 4.31], [8.06, 9.38, 9.27], [1.15, 6.43, 0.06], [0.86, 6.01, 4.63], [1.56, 2.17, 7.04], [8.7, 2.97, 2.07], [5.1, 8.67, 2.73], [2.97, 1.95, 4.33], [5.75, 5.67, 3.72], [7.37, 0.79, 0.44], [8.57, 6.26, 5.14]], "Zr": [[10.21, 3.45, 5.27], [1.45, 10.47, 5.59], [5.24, 2.95, 1.61], [0.97, 9.26, 8.65], [0.84, 3.77, 2.11], [0.9, 5.56, 7.72], [4.55, 3.39, 7.0], [3.5, 9.01, 10.6], [9.81, 0.48, 2.92]]}}, "density": {"method": "The volume that VASP's r²SCAN+rVV10 gave after the learned potential's quench.", "known_error": "It was 4% from the measured density (root mean square) in 45 oxide glasses and dense films.", "g_per_cm3": 3.37}, "thermal_conductivity": {"method": "Calculated by the harmonic theory of Allen and Feldman, in r²SCAN+rVV10 without spin, by our plane-wave PAW DFT code. That relaxed the cell's atoms again at its volume, to 0.003 eV/Å, and found its force constants by perturbation theory, at 500 eV and Γ. They were interpolated to 4×4×4 wavevectors, with the long-ranged forces of the Born charges. A mode's diffusivity sums its couplings to the others by the heat flux, and we gave that sum's delta function a Gaussian's standard deviation of 1.6 meV, which is four spacings of the lower half of the modes. The modes have Bose–Einstein statistics, and the structure is frozen at every temperature. Anharmonicity, the long free paths of sound waves, any electrons' heat and a film's interfaces are left out.", "known_error": "It usually reads low, and it failed its check on films. For about 55 bulk oxide glasses at room temperature, it gave a median 0.8 of the measured value, and 0.65 to 1.1 for eight in ten. About a quarter of those were measured as diffusivities, which we multiplied by our own heat capacities. For 19 oxide and nitride films the median was 0.8 too, but that range was 0.5 to 1.6, and it predicted the changes between one laboratory's films no better than assuming none. In–Zn and In–Ga–Zn oxides read 0.45 to 0.75, and no oxide of Hf or Zr could be checked. Other temperatures are nearly unchecked, and the cold values can be much lower still, as Si₃N₄'s was at 100 K.", "at_300_k_w_per_m_k": 0.849, "along_x_y_and_z_at_300_k_w_per_m_k": [0.854, 0.799, 0.894], "by_temperature_w_per_m_k": {"100 K": 0.394, "150 K": 0.561, "200 K": 0.684, "250 K": 0.777, "300 K": 0.849, "400 K": 0.949, "500 K": 1.01, "600 K": 1.05}}, "dielectric_response": {"method": "Perturbation theory in r²SCAN+rVV10 by our DFT code, on a shifted 2×2×2 mesh, with the ions' part from the harmonic modes at Γ. One soft mode can dominate that part in a cell.", "known_error": "These weren't themselves checked against measurements. In 356 oxide cells both constants were a median 2% above those of a method in VASP, whose static constant erred by about 25% against measured oxides. That one was 1.6 to 1.8 times too high for five of nine films with much La or Zr, and only 0.4 to 0.6 of the four highest measured constants, those of Nb₂O₅, SrTa₂O₆, LaLuO₃ and a bismuth borate.", "electronic_dielectric_constant": 3.78, "static_dielectric_constant": 9.54, "mean_born_charges_e": {"B": 2.15, "N": -2.43, "O": -2.03, "Si": 3.29, "Zr": 4.53}}, "run_times": ["r²SCAN+rVV10 relaxation, perturbation theory with a field and Allen–Feldman sums in our DFT code (98 atoms): 444 s on 16 vCPUs (AMD EPYC)."]}